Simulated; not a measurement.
{"formula": "MnCuZn4", "space_group": "P4/mmm", "property": "plasma frequency and Fermi velocity", "method": {"name": "r²SCAN", "program": "The DFT code and BoltzTraP2 26.3.1", "known_error": "In our tests on 28 metals, its plasma frequencies missed the measured ones by 13% in the median and were mostly too high, most of all in the magnets Fe and FeSn, at 1.7 and 2.6 times the measured."}, "notes": ["BoltzTraP2 interpolated the bands from 598 irreducible k-points. The sums over the Fermi surface are at 300 K, without spin–orbit coupling. The plasma frequency is Drude's, unscreened. All electrons are taken to have one mean free path λ, which isn't calculated. Correlations that make electrons heavier are left out.", "These are the figures of the magnetic order that is given, and can change much with that order.", "The remaining notes are on the crystal's structure and ground state.", "r²SCAN can give a metal moments that are too large, or that the real one lacks, and can choose the wrong order."], "values": {"plasma_frequency_eV": 7.22, "rms_fermi_velocity_1e5_m_per_s": 9.63, "resistivity_times_mean_free_path_1e-16_ohm_m2": 10.1, "lowest_plasma_frequency_eV": 6.96, "highest_plasma_frequency_eV": 7.34, "resistivity_times_mean_free_path_along_best_axis_1e-16_ohm_m2": 9.54, "resistivity_times_mean_free_path_along_worst_axis_1e-16_ohm_m2": 11.5, "spin_polarisation_of_current_percent": 37}, "structure": {"cell": {"a": 2.841, "c": 10.085}, "sites": [["Mn", "1a", 0, 0, 0], ["Cu", "1d", 0.5, 0.5, 0.5], ["Zn", "2g", 0, 0, 0.3476], ["Zn", "2h", 0.5, 0.5, 0.177]], "relaxed_in": "r²SCAN", "starting_structure": "a calculated one from the Alexandria database"}, "ground_state": {"method": "r²SCAN", "program": "dft", "energy_above_hull_meV_per_atom": 39, "magnetic_order": "ferromagnetic"}, "notes_on_the_results": {"notes": ["The plasma frequency is 7.34 eV in the ab plane and 6.96 along c, with a root mean square of 7.22.", "The resistivity times λ is 9.54 × 10⁻¹⁶ Ω m² in the ab plane and 11.5 along c, with a harmonic mean of 10.1.", "The mean plasma frequency is 5.97 eV for the majority spin and 4.05 eV for the minority spin, which add in squares. In these sums the two spins have 0.11 and 0.18 states per eV and atom, with root-mean-square velocities of 13.2 and 6.80 × 10⁵ m/s. With one relaxation time, the current's spin polarisation is 37%, in favour of the majority spin."]}, "run_times": {"this_property": ["r²SCAN single point with band energies, 5 runs (6 atoms, 1,296 k-points, spin-polarised): from 13 s (bands at 98 k-points) to 18 s (bands at 320 k-points) on 16 vCPUs (AMD EPYC), summing to 76 s.", "BoltzTraP2, band interpolation and Boltzmann transport, 3 runs (6 atoms): from 16 s (8 bands, 98 irreducible k-points) to 18 s (9 bands, 598 irreducible k-points) on 4 vCPUs (AMD EPYC), summing to 51 s.", "Together these used 24 vCPU-minutes."]}}